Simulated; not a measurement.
{"formula": "GeSe2", "space_group": "I-42d", "property": "vacancy", "of": {"defect": "Se vacancy", "charge": 0}, "method": {"name": "r²SCAN+rVV10 supercell, relaxed in a fixed cell", "program": "dft", "known_error": "In 25 pure metals the vacancy's energy was 0.3 eV from the measured one on average and up to 1.1 eV off, and five vacancies other than O's in compounds with a gap were 0.2 to 1.1 eV too low; no alloy or metallic compound was checked, and of magnetic compounds only two oxides, whose O vacancies were 0.3 and 0.9 eV too high."}, "notes": ["It is in a supercell of 60 atoms that repeats every 11.2 Å.", "In the compound the chemical potential of Se is at most its element's, and wherever it is lower, the vacancy costs less by as much.", "Only the neutral defect was calculated, though in a crystal with a gap a charged one may cost less.", "The remaining notes are on the crystal's structure and ground state.", "The gap in r²SCAN+rVV10 is typically 20 to 30% too narrow, by our tests."], "structure": {"cell": {"a": 5.798, "c": 9.629}, "sites": [["Ge", "4a", 0, 0, 0], ["Se", "8d", 0.2474, 0.25, 0.125]], "relaxed_in": "r²SCAN+rVV10", "starting_structure": "a calculated one from the Materials Project"}, "values": {"formation_energy_with_its_atom_put_in_its_element_eV": 1.56, "the_same_with_no_atom_moved_eV": 2.25, "element_as": "trigonal Se (space group P3_121)", "change_of_net_moment_muB": 0.0}, "ground_state": {"method": "r²SCAN+rVV10", "program": "dft", "energy_above_hull_meV_per_atom": 0, "magnetic_order": "none"}, "notes_on_the_results": {"notes": ["Relaxing moves the nearest atoms: 2 Ge by 0.35 Å inwards on average. The only distance that shortens by 0.4 Å or more, to under 3.6 Å, is Ge–Ge, from 3.77 to 2.72 Å.", "The crystal's gap in r²SCAN+rVV10 is 1.80 eV, and the vacancy leaves 2.0 empty states in it, about 1.3 eV above the valence band. Its filled levels lie in the valence band or near it, so any electrons that it frees have gone there.", "A learned potential (PET-OMat) gave DFT its first guess, and found no other low minimum by pushing the atoms around this vacancy. From the undistorted crystal, DFT reached the same energy."]}, "run_times": {"this_property": ["The learned potential PET-OMat, relaxations of a supercell with a vacancy (59 atoms, 1 defect position): 26 s on 16 vCPUs (Intel Xeon).", "r²SCAN+rVV10 relaxation in a fixed cell, 3 runs (5 k-points): from 7.3 min (60 atoms, 5 steps) to 13 min (59 atoms, 8 steps) on 16 vCPUs, summing to 32 min.", "r²SCAN+rVV10 single point, 6 runs (59 atoms): from 66 s (5 k-points) to 4.6 min (5 k-points, spin-polarised) on 16 vCPUs, summing to 20 min.", "r²SCAN+rVV10 single point, 2 runs (6 atoms): 12 s (50 k-points) and 13 s (120 k-points) on 4 vCPUs (AMD EPYC).", "Together these used 14 vCPU-hours.", "Its runs, timed or not, include those on the perfect crystal, but not any shared ones behind its element's energy."]}}